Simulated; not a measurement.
{"material": "amorphous SiO₂/largely crystalline HfO₂ with an oxide layer of 75% Te and 25% Zr", "family": "dipole layers between amorphous silica and largely crystalline hafnia", "design": {"dopant": "Te", "codopant": "Zr", "share": 25}, "added_cations_1e14_per_cm2": {"Te": 5.44, "Zr": 1.81}, "method": "Learned potentials made this structure. NEP89 quenched the two films, and PET-MAD relaxed them, and then, with every mass set to 25 u, melted the middle of the stack at 5000 K, held it at 3200 K for 4.5 ps, cooled it to 1400 K in 9 ps and then to 100 K, and relaxed it. r²SCAN at 500 eV (PAW, Γ point, dipole correction) then relaxed it for up to 12 steps, towards 0.12 eV/Å. Atoms tagged 0 stayed where the potentials put them, and those tagged 2 moved as one body. The undoped stacks' and crystalline oxides' values were calculated beforehand in the DFT code, with the same PAW files. A threshold shift is the vacuum step of a blank, which is the same stack with a layer of HfO₂, less this stack's.", "check_against_measurements": "This method missed its check: for six elements, differences between mean shifts were 0.32 V off, where 0.25 was allowed and predicting no change gives 0.44. That supports a large change's direction, and not its size. The other quantities are unchecked. No measured shift was compared for Te. No measured shift was compared for Zr.", "limits": "There is no silicon channel, gate metal or fixed charge, and the layer was put at the interface by hand. The potentials have no explicit long-range electrostatics. PET-MAD's energies favour large dipoles more than r²SCAN's do, so it probably exaggerates differences between layers. The slab's free faces can set its gap. The melt's height is fixed by an assumed volume for each oxide, which the added thickness mostly repeats.", "note": "This is one small glass. Its step scatters from glass to glass by 0.6 to 1.2 V, depending on the layer, so only the mean of many is a prediction. A state's shares are as the DFT code divides it among the atoms, and another division would give other shares.", "zero_of_the_shifts": "The blank only adds HfO₂ to HfO₂, which should shift nothing, yet its vacuum step lies 0.26 ± 0.05 V from that of the stack with no layer, for an unknown cause. So the zero of these shifts is unsure by about that much, and those from the blank were mostly more negative than the measured ones.", "threshold_shift_of_all_cells_V": {"mean": -0.697, "standard_error": 0.067, "cells": 126, "mean_from_the_stack_with_no_layer": -0.439}, "r2SCAN": {"vacuum_step_hafnia_less_silica_eV": -0.479, "slab_gap_eV": 2.911, "highest_filled_state_shares": {"O": 0.74, "Si": 0.0, "Hf": 0.03, "Zr": 0.01, "Te": 0.22}, "lowest_empty_state_shares": {"O": 0.44, "Si": 0.04, "Hf": 0.0, "Zr": 0.01, "Te": 0.5}, "threshold_shift_V": -1.147, "largest_force_left_eV_per_angstrom": 0.089, "dopants": {"Te": {"effective_coordination_number": 3.32, "oxygen_bond_angstrom": 1.928, "share_of_its_oxygens_on_Si": 0.38, "share_of_its_oxygens_on_Hf": 0.52}, "Zr": {"effective_coordination_number": 5.63, "oxygen_bond_angstrom": 2.09, "share_of_its_oxygens_on_Si": 0.08, "share_of_its_oxygens_on_Hf": 0.75}}, "Si_O_Si_bridges": 43, "oxygens_on_one_Si": 10, "O_O_bonds": 0}, "structure_from_the_learned_potentials": {"cell_angstrom": [10.5, 10.5, 30.0], "elements": "O Si O O O O O O O O O O O Si Si Si O O Si Si O O O O Si Si O Si Si O Si O Si O O O O Si O Si Si O O O Si O O O O O Si O O O O O O O Si O Si O Si O O Si Si Si Si O O O O Hf O O O Hf O O O Hf O O Hf O O Hf Hf O O Hf O O O O Hf O O O O Hf Hf O Hf O Hf Hf O Hf O O O Hf O O Hf O O Hf O O O Hf Hf O Hf O O O O Hf Hf O O Hf O O O O O Hf O O O Zr O O Te Zr O Te O O O O O Te O O O O O O Te Te Te O", "tags": "100110001110111100110010000011100110110001111101011010011110000111001100121121222111221122211111122121222221211212221121221121112212211221112221111111111111111111111111", "positions_angstrom": [[7.557, 10.064, 11.591], [8.002, 7.991, 6.15], [7.133, 3.147, 7.521], [8.065, 6.431, 9.472], [3.238, 4.85, 17.321], [8.863, 3.274, 5.613], [6.727, 7.056, 5.763], [1.797, 2.548, 8.6], [0.469, 7.404, 13.275], [9.651, 1.847, 15.666], [5.132, 6.493, 12.874], [3.029, 1.208, 6.686], [9.517, 0.705, 10.082], [5.999, 10.295, 11.963], [0.134, 3.574, 11.691], [4.538, 9.19, 14.458], [7.755, 9.486, 5.488], [6.931, 1.698, 5.264], [4.996, 5.383, 11.73], [3.539, 1.606, 15.212], [6.109, 5.636, 7.896], [7.339, 0.576, 7.624], [1.341, 6.521, 10.85], [2.779, 5.827, 8.502], [5.842, 5.8, 6.309], [6.678, 1.872, 8.391], [9.803, 2.257, 8.069], [6.895, 0.259, 6.066], [4.55, 8.839, 9.55], [0.002, 4.958, 12.464], [1.11, 6.199, 12.445], [10.271, 7.116, 8.281], [10.006, 3.238, 6.75], [3.697, 2.148, 13.635], [3.764, 2.309, 10.818], [5.298, 10.439, 6.068], [6.182, 5.409, 10.626], [4.559, 2.438, 12.268], [10.113, 4.796, 7.196], [2.876, 5.554, 6.902], [8.895, 7.682, 8.939], [7.452, 2.103, 9.758], [5.119, 3.923, 12.424], [5.042, 9.825, 10.74], [9.036, 9.985, 10.999], [5.47, 7.2, 18.919], [8.03, 8.326, 7.734], [3.698, 5.508, 10.801], [1.516, 6.285, 6.317], [5.895, 4.733, 18.641], [2.27, 2.353, 10.174], [4.183, 9.732, 8.233], [5.766, 1.377, 12.19], [0.881, 2.665, 6.101], [4.234, 6.1, 6.178], [9.241, 8.65, 10.159], [3.302, 8.358, 13.725], [3.215, 8.026, 9.93], [2.718, 6.481, 9.992], [3.01, 3.944, 6.708], [10.464, 6.344, 6.857], [6.355, 4.455, 5.494], [4.367, 0.51, 7.271], [9.519, 3.338, 10.556], [1.569, 3.566, 10.962], [6.468, 6.295, 9.324], [2.219, 2.569, 7.02], [7.271, 3.165, 5.908], [9.092, 2.155, 9.548], [5.729, 7.747, 9.341], [9.401, 7.14, 5.851], [5.075, 1.674, 8.174], [1.195, 5.006, 19.3], [9.142, 10.051, 24.308], [3.915, 7.304, 21.045], [0.418, 7.849, 17.326], [5.641, 8.588, 22.915], [8.922, 6.066, 20.628], [2.142, 0.81, 22.728], [2.142, 3.336, 22.916], [7.392, 0.845, 24.684], [7.509, 3.383, 19.368], [5.323, 10.022, 18.594], [2.453, 5.701, 13.199], [7.391, 7.469, 23.204], [3.89, 6.095, 24.676], [7.164, 4.695, 20.849], [2.241, 0.759, 20.563], [2.142, 10.053, 24.309], [3.893, 8.903, 24.736], [9.14, 0.805, 22.725], [5.565, 0.84, 20.552], [7.425, 1.914, 21.054], [7.286, 8.344, 17.315], [0.251, 9.815, 15.218], [7.303, 7.209, 21.13], [6.895, 6.304, 17.637], [3.892, 0.845, 24.68], [2.142, 8.586, 22.917], [8.651, 7.387, 14.878], [5.642, 6.062, 22.723], [0.387, 3.165, 19.236], [3.891, 2.22, 23.209], [9.141, 3.331, 22.92], [5.642, 4.804, 24.305], [7.388, 3.655, 24.735], [3.89, 7.471, 23.206], [9.436, 3.881, 16.106], [7.39, 8.903, 24.731], [4.041, 3.414, 18.37], [3.93, 1.934, 21.13], [0.393, 3.652, 24.735], [0.602, 3.601, 17.268], [5.642, 10.054, 24.308], [9.143, 8.582, 22.917], [0.389, 6.093, 24.685], [5.584, 5.893, 20.539], [8.074, 4.078, 17.465], [9.145, 6.055, 22.724], [2.266, 6.029, 20.616], [2.136, 6.059, 22.726], [3.892, 3.654, 24.734], [0.473, 2.037, 21.01], [1.511, 5.772, 17.349], [0.391, 7.466, 23.21], [10.114, 9.999, 12.25], [9.215, 0.653, 20.512], [2.354, 2.26, 19.083], [0.392, 8.902, 24.736], [7.391, 6.096, 24.676], [5.737, 2.219, 19.071], [2.141, 4.803, 24.308], [7.39, 2.218, 23.21], [2.461, 7.15, 18.885], [3.927, 9.982, 20.705], [0.392, 2.217, 23.209], [5.641, 3.337, 22.914], [2.104, 9.784, 18.859], [3.831, 4.744, 20.254], [10.425, 5.663, 15.982], [5.644, 0.811, 22.727], [9.142, 4.802, 24.308], [0.389, 0.843, 24.68], [4.068, 2.382, 16.505], [0.352, 6.872, 21.097], [0.125, 7.672, 15.231], [8.508, 6.442, 18.723], [9.393, 4.19, 20.092], [0.523, 0.788, 16.362], [3.957, 8.548, 19.28], [0.121, 2.258, 12.726], [3.706, 6.557, 14.528], [2.124, 6.957, 15.706], [9.149, 1.972, 18.987], [1.87, 1.524, 15.188], [9.592, 9.982, 18.574], [4.099, 0.08, 15.172], [1.085, 0.615, 12.589], [4.958, 8.056, 15.513], [7.425, 10.125, 19.96], [8.501, 4.412, 14.387], [6.581, 5.829, 15.698], [1.615, 0.926, 10.756], [5.68, 9.538, 13.343], [7.573, 6.037, 14.113], [0.436, 8.687, 19.09], [7.194, 10.031, 18.006], [0.444, 10.076, 20.772]]}, "structure_after_r2SCAN": {"cell_angstrom": [10.5, 10.5, 30.0], "elements": "O Si O O O O O O O O O O O Si Si Si O O Si Si O O O O Si Si O Si Si O Si O Si O O O O Si O Si Si O O O Si O O O O O Si O O O O O O O Si O Si O Si O O Si Si Si Si O O O O Hf O O O Hf O O O Hf O O Hf O O Hf Hf O O Hf O O O O Hf O O O O Hf Hf O Hf O Hf Hf O Hf O O O Hf O O Hf O O Hf O O O Hf Hf O Hf O O O O Hf Hf O O Hf O O O O O Hf O O O Zr O O Te Zr O Te O O O O O Te O O O O O O Te Te Te O", "tags": "100110001110111100110010000011100110110001111101011010011110000111001100121121222111221122211111122121222221211212221121221121112212211221112221111111111111111111111111", "positions_angstrom": [[7.474, 10.04, 11.575], [8.002, 7.991, 6.15], [7.133, 3.147, 7.521], [8.041, 6.452, 9.49], [2.895, 4.882, 16.975], [8.863, 3.274, 5.613], [6.727, 7.056, 5.763], [1.797, 2.548, 8.6], [0.337, 7.487, 13.049], [9.329, 1.995, 15.305], [5.083, 6.492, 12.809], [3.029, 1.208, 6.686], [9.457, 0.696, 10.058], [5.928, 10.292, 11.988], [0.107, 3.573, 11.661], [4.322, 9.252, 14.389], [7.755, 9.486, 5.488], [6.931, 1.698, 5.264], [4.935, 5.365, 11.686], [3.271, 1.698, 15.006], [6.109, 5.636, 7.896], [7.339, 0.576, 7.624], [1.258, 6.495, 10.746], [2.779, 5.827, 8.502], [5.842, 5.8, 6.309], [6.678, 1.872, 8.391], [9.803, 2.257, 8.069], [6.895, 0.259, 6.066], [4.514, 8.84, 9.558], [-0.061, 4.962, 12.412], [0.999, 6.225, 12.343], [10.271, 7.116, 8.281], [10.006, 3.238, 6.75], [3.461, 2.167, 13.414], [3.768, 2.316, 10.69], [5.298, 10.439, 6.068], [6.125, 5.382, 10.585], [4.484, 2.442, 12.167], [10.113, 4.796, 7.196], [2.876, 5.554, 6.902], [8.895, 7.682, 8.939], [7.433, 2.12, 9.759], [5.054, 3.913, 12.382], [4.966, 9.806, 10.774], [8.969, 9.994, 10.996], [5.162, 7.284, 18.562], [8.03, 8.326, 7.734], [3.627, 5.508, 10.79], [1.516, 6.285, 6.317], [5.569, 4.824, 18.276], [2.238, 2.348, 10.162], [4.183, 9.732, 8.233], [5.689, 1.376, 12.187], [0.881, 2.665, 6.101], [4.234, 6.1, 6.178], [9.212, 8.66, 10.157], [3.225, 8.358, 13.527], [3.169, 8.031, 9.917], [2.671, 6.488, 9.972], [3.01, 3.944, 6.708], [10.464, 6.344, 6.857], [6.355, 4.455, 5.494], [4.367, 0.51, 7.271], [9.517, 3.359, 10.501], [1.561, 3.562, 10.967], [6.446, 6.307, 9.322], [2.219, 2.569, 7.02], [7.271, 3.165, 5.908], [9.075, 2.158, 9.537], [5.7, 7.754, 9.344], [9.401, 7.14, 5.851], [5.075, 1.674, 8.174], [0.87, 5.046, 18.961], [8.8, 10.076, 23.936], [3.584, 7.361, 20.674], [0.092, 7.897, 17.02], [5.299, 8.613, 22.543], [8.599, 6.123, 20.268], [1.799, 0.836, 22.356], [1.8, 3.361, 22.545], [7.05, 0.87, 24.312], [7.176, 3.473, 18.979], [4.972, 10.112, 18.203], [2.335, 5.754, 13.124], [7.048, 7.494, 22.833], [3.548, 6.121, 24.304], [6.831, 4.749, 20.484], [1.893, 0.797, 20.188], [1.8, 10.078, 23.938], [3.551, 8.929, 24.364], [8.798, 0.83, 22.353], [5.226, 0.899, 20.187], [7.098, 1.962, 20.684], [7.028, 8.45, 16.996], [0.078, 10.005, 15.032], [6.961, 7.261, 20.755], [6.603, 6.413, 17.273], [3.55, 0.87, 24.308], [1.8, 8.611, 22.546], [8.448, 7.655, 14.579], [5.3, 6.087, 22.351], [0.044, 3.228, 18.866], [3.549, 2.246, 22.837], [8.799, 3.356, 22.548], [5.3, 4.83, 23.933], [7.046, 3.68, 24.363], [3.548, 7.497, 22.835], [9.085, 4.045, 15.698], [7.048, 8.928, 24.36], [3.73, 3.508, 18.101], [3.593, 1.983, 20.739], [0.051, 3.677, 24.363], [0.221, 3.683, 16.9], [5.3, 10.079, 23.936], [8.801, 8.608, 22.545], [0.047, 6.118, 24.313], [5.272, 5.973, 20.179], [7.734, 4.255, 17.067], [8.803, 6.08, 22.352], [1.938, 6.092, 20.258], [1.794, 6.085, 22.354], [3.55, 3.68, 24.362], [0.115, 2.1, 20.627], [1.184, 5.823, 17.032], [0.049, 7.491, 22.838], [10.013, 10.058, 12.253], [8.866, 0.746, 20.135], [2.0, 2.314, 18.718], [0.05, 8.927, 24.364], [7.049, 6.121, 24.304], [5.424, 2.292, 18.722], [1.799, 4.829, 23.936], [7.048, 2.243, 22.838], [2.135, 7.194, 18.529], [3.59, 10.031, 20.308], [0.05, 2.242, 22.837], [5.299, 3.363, 22.542], [1.737, 9.836, 18.504], [3.502, 4.8, 19.89], [10.164, 5.779, 15.61], [5.302, 0.837, 22.356], [8.8, 4.828, 23.936], [0.047, 0.868, 24.308], [3.869, 2.468, 16.252], [0.025, 6.912, 20.733], [-0.117, 7.87, 14.963], [8.194, 6.545, 18.376], [9.047, 4.261, 19.703], [0.189, 1.035, 16.137], [3.627, 8.595, 18.879], [0.056, 2.254, 12.667], [3.498, 6.64, 14.469], [1.902, 7.089, 15.49], [8.793, 2.058, 18.587], [1.607, 1.711, 15.002], [9.324, 10.128, 18.169], [3.739, 0.146, 14.957], [1.024, 0.621, 12.576], [4.592, 8.206, 15.575], [7.1, 10.198, 19.532], [8.179, 4.646, 13.997], [6.396, 6.122, 15.289], [1.574, 0.942, 10.75], [5.59, 9.568, 13.39], [7.384, 6.339, 13.716], [0.062, 8.791, 18.741], [6.81, 10.143, 17.604], [0.085, 10.14, 20.426]]}, "run_times": ["melt and quench of 2 cells with the learned potential PET-MAD, 64 runs (168 atoms): 2,189 to 7,628 s each on 4 vCPUs (AMD EPYC, Intel Xeon).", "r²SCAN relaxation, 128 runs (168 atoms): 124 to 956 s each on 16 vCPUs (AMD EPYC, Intel Xeon).", "HSE06 single point, 3 runs (168 atoms): 392 to 545 s each on 16 vCPUs (AMD EPYC)."]}